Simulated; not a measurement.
{"formula": "CaNi(SeO4)2", "space_group": "R-3", "property": "dielectric response", "method": {"name": "r²SCAN+U (U = 2.4 eV on Ni) finite displacements for the vibrations and the Born charges, by forces and Berry phases, and HSE06 perturbation theory for the electronic permittivity, at 0 K, in its magnetic order", "program": "dft", "known_error": "In our tests of this method on magnetic insulators in which HSE06 gave a value, most of them with a U, the electronic permittivity was typically 5% from the measured one (12 crystals, whose mean errors reached 10%), and the static one typically 7% (15, many measured at room temperature, whose mean errors reached 21%)."}, "notes": ["Perturbation theory here doesn't take r²SCAN with spin, so the electronic permittivity is HSE06's, on the same structure.", "The indices and the reflectance, at normal incidence, hold well below the gap and above the vibrations, and the polarisability is by Clausius and Mossotti's relation. A single permittivity is a mean over directions, and the single index and the reflectance follow from the mean electronic permittivity. The principal indices are listed lowest first, and the birefringence is their spread.", "Tensors have x along a and y in the plane of a and b, and a Born tensor is that of the atom at its site's listed position, with a row for each direction of the field. An element's sites are numbered in the structure's order.", "The listed frequencies are harmonic, at Γ and transverse, with each degenerate set given once, and a negative one is imaginary. Stability away from Γ wasn't calculated.", "The remaining notes are on the crystal's structure and ground state.", "In our tests on oxides of divalent Mn or Ni, the gap in r²SCAN with a U was mostly too narrow, by up to 1.8 eV.", "r²SCAN+U can choose the wrong magnetic order, or give one to a crystal that really has none."], "caution": "The crystal's structure or ground state is in some doubt; see the notes after the results.", "structure": {"cell": {"a": 4.87, "c": 21.099}, "sites": [["Ca", "3a", 0, 0, 0], ["Ni", "3b", 0, 0, 0.5], ["Se", "6c", 0, 0, 0.2465], ["O", "6c", 0, 0, 0.3246], ["O", "18f", 0.0046, 0.3282, 0.7748]], "relaxed_in": "r²SCAN+U (U = 2.4 eV on Ni)", "starting_structure": "a calculated one from the Alexandria database"}, "values": {"static_permittivity": null, "electronic_permittivity": 3.22, "ionic_permittivity": null, "refractive_index": 1.79, "principal_refractive_indices": [1.761, 1.81, 1.81], "birefringence": 0.049, "reflectance_below_the_gap": 0.081, "electronic_polarisability_Å3_per_formula_unit": 14.7, "static_permittivity_tensor": null, "electronic_permittivity_tensor": [[3.28, 0, 0], [0, 3.28, 0], [0, 0, 3.1]], "born_charges_e": [{"site": "Ca", "mean": 2.59, "tensor": [[2.66, -0.09, 0], [0.09, 2.66, 0], [0, 0, 2.45]]}, {"site": "Ni", "mean": 2.33, "tensor": [[2.3, 0.48, 0], [-0.48, 2.3, 0], [0, 0, 2.4]]}, {"site": "Se", "mean": 3.49, "tensor": [[3.55, -0.29, 0], [0.29, 3.55, 0], [0, 0, 3.38]]}, {"site": "O1", "mean": -1.44, "tensor": [[-1.25, 0.03, 0], [-0.03, -1.25, 0], [0, 0, -1.82]]}, {"site": "O2", "mean": -1.5, "tensor": [[-1.56, 0.43, 0.41], [0.38, -1.63, -0.18], [0.4, -0.21, -1.33]]}], "infrared_active_frequencies_cm-1": [-63, 100, 123, 217, 232, 311, 337, 407, 445, 828, 851, 869], "permittivity_that_each_adds": null, "other_optical_frequencies_cm-1": [135, 168, 199, 318, 375, 442, 443, 837, 850, 898], "highest_polar_longitudinal_frequency_cm-1": 922}, "ground_state": {"method": "r²SCAN+U", "program": "dft", "energy_above_hull_meV_per_atom": 91, "magnetic_order": "ferromagnetic", "kind_of_order_is_decided_in_this_method": false}, "notes_on_the_results": {"notes": ["The static permittivity is too unsure to count as a result. A vibration at Γ is imaginary, at 63i cm⁻¹, so in r²SCAN+U the crystal would distort, unless zero-point motion or heat holds it. The ions' response holds only at a minimum. From the electrons and the real vibrations alone, the static permittivity would be 6.51 in the plane of a and b and 13.6 along c, with a mean of 8.86. That leaves out a polar vibration that came out imaginary or at zero, so a real crystal's value may be far higher for a field along that vibration's dipole.", "The lowest optical vibration's kinetic energy is 62% Ca and 35% O, and the highest one's 78% O and 22% Se.", "By site, the lowest vibration's kinetic energy is 62% Ca, 25% O1 and 10% O2.", "The structure's symmetry forbids piezoelectricity.", "For comparison, the crystal was relaxed again and calculated wholly in PBEsol, with a U of 6.2 eV on Ni. Its volume there is 0.4% smaller. Its gap on the k-mesh is then 3.18 eV. That gives a mean electronic permittivity of 3.66 and no firm static one, with the lowest vibration at 75i cm⁻¹. That relaxation, and any run in PBEsol with phonons or Berry phases, count in this record's times, but not in its values.", "The remaining notes are on the crystal's structure and ground state.", "The magnetic order is undecided, since the lowest states are too close to rank with confidence.", "The gap depends on the order: in r²SCAN+U and on the same k-points, another state, with opposed spins and no net moment, has a gap that is 0.06 eV wider."]}, "run_times": {"this_property": ["r²SCAN+U finite-difference Γ-point phonons with their ground state (12 atoms, 81 k-points, spin-polarised): 2.9 min on 16 vCPUs (Intel Xeon).", "r²SCAN+U single point with Berry-phase polarisation (12 atoms, 5×5×5 k-mesh, spin-polarised): 17 s on 4 vCPUs (Intel Xeon).", "r²SCAN+U single point with Berry-phase polarisation, 12 runs (12 atoms, 5×5×5 k-mesh, spin-polarised): 10 to 38 s each on 16 vCPUs, summing to 5.8 min.", "HSE06 single point (12 atoms, 25 k-points, spin-polarised): 20 s on 16 vCPUs (Intel Xeon).", "HSE06 DFPT permittivity and Born charges with their ground state (12 atoms, 25 k-points, further k-points of its own for the field's response, spin-polarised): 78 s on 16 vCPUs (AMD EPYC).", "PBEsol+U single point, 2 runs (12 atoms, spin-polarised): 9 s (81 k-points) and 21 s (320 k-points) on 4 vCPUs (AMD EPYC).", "PBEsol+U relaxation (12 atoms, 81 k-points, spin-polarised, 6 steps): 15 s on 4 vCPUs (AMD EPYC).", "PBEsol+U single point with band energies, 2 runs (12 atoms, 320 k-points, spin-polarised): 11 s (bands at 70 k-points) and 11 s (bands at 34 k-points) on 16 vCPUs (AMD EPYC).", "PBEsol+U single point with band energies (12 atoms, 320 k-points, bands at 7 k-points, spin-polarised): 19 s on 4 vCPUs (AMD EPYC).", "PBEsol+U DFPT Γ-point phonons, permittivity and Born charges with their ground state (12 atoms, 81 k-points, further k-points of its own for the field's response, spin-polarised): 58 s on 16 vCPUs (Intel Xeon).", "Together these used 3.2 vCPU-hours."]}}